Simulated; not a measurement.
{"formula": "Cu3Zn2", "space_group": "C2/m", "property": "plasma frequency and Fermi velocity", "method": {"name": "r²SCAN", "program": "The DFT code and BoltzTraP2 26.3.1", "known_error": "In our tests on 28 metals, its plasma frequencies missed the measured ones by 13% in the median and were mostly too high, most of all in the magnets Fe and FeSn, at 1.7 and 2.6 times the measured."}, "notes": ["BoltzTraP2 interpolated the bands from 913 irreducible k-points. The sums over the Fermi surface are at 300 K, without spin–orbit coupling. The plasma frequency is Drude's, unscreened. All electrons are taken to have one mean free path λ, which isn't calculated. Correlations that make electrons heavier are left out."], "values": {"plasma_frequency_eV": 9.13, "rms_fermi_velocity_1e5_m_per_s": 12.6, "resistivity_times_mean_free_path_1e-16_ohm_m2": 7.61, "lowest_plasma_frequency_eV": 8.46, "highest_plasma_frequency_eV": 9.81, "resistivity_times_mean_free_path_along_best_axis_1e-16_ohm_m2": 6.81, "resistivity_times_mean_free_path_along_worst_axis_1e-16_ohm_m2": 8.5}, "structure": {"cell": {"a": 7.982, "b": 3.676, "c": 5.64, "beta": 132.31}, "sites": [["Cu", "2a", 0, 0, 0], ["Cu", "4i", 0.2018, 0, 0.6021], ["Zn", "4i", 0.4055, 0, 0.2034]], "relaxed_in": "r²SCAN", "starting_structure": "a calculated one from the Alexandria database"}, "ground_state": {"method": "r²SCAN", "program": "dft", "energy_above_hull_meV_per_atom": 8, "magnetic_order": "none"}, "notes_on_the_results": {"notes": ["The plasma frequency is 9.81 eV at 4° from [10−1], 9.06 along b and 8.46 at 21° from [101], with a root mean square of 9.13. On their own k-mesh, these sums have 0.25 states per eV and atom at the Fermi level.", "The resistivity times λ is 6.81 × 10⁻¹⁶ Ω m² at 20° from c, 7.70 along b and 8.50 at 20° from the normal to the bc plane, with a harmonic mean of 7.61."]}, "run_times": {"this_property": ["r²SCAN single point with band energies, 2 runs (5 atoms, 768 k-points): 28 s (bands at 328 k-points) and 30 s (bands at 320 k-points) on 4 vCPUs (AMD EPYC).", "r²SCAN single point with band energies (5 atoms, 768 k-points, bands at 913 k-points): 10 s on 16 vCPUs (AMD EPYC).", "BoltzTraP2, band interpolation and Boltzmann transport, 2 runs (5 atoms, 4 bands): 8 s (328 irreducible k-points) and 9 s (913 irreducible k-points) on 4 vCPUs (AMD EPYC).", "Together these used 7.7 vCPU-minutes."]}}